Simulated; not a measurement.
{"film": "Ru", "face": "Ru(0001)", "precursor": "Ru(chd)(CO)3", "co_reactants": ["O3"], "abbreviations": {"chd": "1,3-cyclohexadiene, C6H8", "C6H6": "benzene, C6H6"}, "about": "A calculated cycle of thermal atomic layer deposition (ALD), in growth on one face of the film itself, so it says nothing of nucleation on another material. Its values are calculated, and use a measurement only where they say so. The precursor and the process may never have been tried, and volatility wasn't calculated. * marks an adsorbed species, (g) a gas and (s) a solid. Formulas show which atoms are joined, and no multiple bonds.", "caveat": "In rev-vdW-DF2's tests of this slab with Cl, CO and an adatom, a finer k-mesh than the energies' moved an energy of adsorption by up to 0.01 eV (0.5%), a wider cell (where the site was the same) by 0.01 eV (0.6%), and more held layers by 0.07 eV (3.3%), where the percentages are of those energies' mean size.", "series": ["Thermal ALD on Ru(0001) with O3, in which the metal's precursor changes", "Thermal ALD on Ru(0001) from Ru(chd)(CO)3, in which the co-reactant changes", "Thermal ALD from Ru(chd)(CO)3 and O3, in which the film or its face changes"], "conditions": "Ru(chd)(CO)3 at 10 Pa for 2 s, then O3 at 100 Pa for 10 s, each followed by 5 s in vacuum.", "method": {"slab": "The slab was cut from the crystal at rev-vdW-DF2's lattice (a = 2.711, c = 4.276 Å), and is 6.4 Å thick, with its lowest 50% of atoms held.", "dft": "Plane-wave PAW DFT in our DFT code. Each adsorbed fragment and each step was calculated alone on a slab about 11 to 14 Å wide. Learned potentials proposed poses and paths, and rev-vdW-DF2 gave the structures and the adsorbates' harmonic vibrations. r²SCAN+rVV10, optB88-vdW and RPBE are single points on those. optB88-vdW is close kin to rev-vdW-DF2, so their agreement shows little. RPBE has no dispersion, and can leave a molecule unbound on those structures, which acts as a false barrier to its landing, so its kinetics means little for bulky precursors.", "network": "The steps were listed by rule: the loss of each ligand, the scissions of small fragments, chosen transfers of H and of ligands, and the ways to volatile products. A step outside that list may be faster. A metal complex or silane that any of our cycles doses is taken only in the pose in which it lands, even where a step makes it on the face. Some have a form that is lower by 0.2 to about 2 eV, so such a step can be far too slow. A larger ligand breaks down only by the one or two routes that a rough search with the learned potential PET-MAD found easiest, and takes H in one order. That choice matters: for one Ru precursor, adding other cycles' carbon fragments cut the growth 7 to 600 times, and the precursor's own deposition thousands of times.", "rates": "Harmonic transition-state theory, on the adsorbates' own modes less a saddle's lowest, with those under 50 cm⁻¹ raised to that, and ideal gases with their full entropy. There's no tunnelling, and equivalent paths count once. Diffusion and a molecule's landing in its adsorbed state are assumed to have no barrier. An atom joins or leaves a solid, with no barrier, as a bare adatom. On a flat face a lone one usually lies well above the solid, so the last ligand may leave more easily at a real step or island. A metal atom can also do so with one of the face's O, as at a kink, and in a further run with one halogen. Either can give etching, which may or may not be real. Where DFT's layers of a compound film's own elements, or of Al or Zn, gather into islands, atoms also pass straight between those and the solids, which can speed etching as well as growth, though a step's values are a lone adatom's. Other atoms first have to leave theirs.", "simulation": "Our own mean-field rate equations, with 15 sites a nm² and nothing fitted to measurements, ran from the clean face for up to 100 cycles. Residues can go on building up for thousands, so even a growth that isn't marked as still changing may later fall, or stop. By-products never return, one with a metal, Si or B but no C or H leaves no faster than its vapour pressure in that functional allows (where it isn't also a reactant, and the calculated solids and 100 Pa of O2 can make it up; RPBE's is often many powers of ten above the others', and can give false etching), and the face keeps its structure. In a cycle, residues stay on top and block the face, and a solid that their chemical potentials favour is only noted. The precursor was also run by itself, on the steps that all its cycles on this face share, and once more with its metal's carbides, nitrides, oxides and phosphides free to grow and one atomic layer of the film within reach. Any carbon of its own can also become graphite, with no barrier, in a third such run, and in no other. In those three its own O, and its N except on a nitride, are crowded as its other fragments are. No other solid has a surface of its own, so the model can miss the growth of an oxide that ends a real window. The cycles ended sooner only where they repeated exactly, or were very slow to integrate. Any others are marked as still changing if their deposit varied by over 5% plus 0.005 atoms a nm² in the last 30, unless they swing. A swing's mean can depend on the time steps. Bare foreign adatoms that are under 1e-20 a site name no solid, unless the face also holds islands of them, or bare carbon chains.", "crowding": "A fragment's binding weakens as in DFT's layers of it, or of one with the same two or more atoms other than H, and steeply beyond the densest, which a small cell can make too sharp for a large ligand. Any other, and NH3, is raised by the layer's spreading pressure times its van der Waals footprint, and if it's volatile by at most its binding. Any attraction in DFT's layers is left out, unless single atoms gather into islands. A gas with a calculated vapour pressure counts as volatile above 1e-4 Pa, a sharp switch that can itself start or stop the growth. Only this cycle's own layers lend their curves, so another cycle on this face may crowd the same fragment differently. A molecule that may lie on top of the layer takes almost no room, so one that evaporates slowly can pile up past a layer. A metal complex's saddle is raised as its reactants are, and any other by the mean of its two sides. There are no hydrogen bonds between unlike species, so NH3 and H2O are hindered too much. In 5678 of our rev-vdW-DF2 calculations of a fragment or a saddle in a layer of another, made after this rule was chosen, the mean rise was 0.52 eV, and 0.80 eV by this rule, whose mean error was 0.50 eV (77% of the rises' mean size). 40% of those layers were of O, CO, Cl or F, and 75% on pure metals. A full layer can jam, since a step's products need their whole size in it, which can give a false lack of growth. Growth can be very sensitive to those sizes: making one residue 7% smaller cut one cycle's a hundredfold, and giving fragments that differ only in H their own sizes, in place of one, moved some onsets by over 200 K, in several functionals alike. The model also assumes that H crowds only H, that bare metal atoms crowd only each other, that a co-reactant's own O, N, halogen, Si, B, Al or Zn species crowd only each other (but for O beside a halide or oxide precursor), and that all the rest crowd each other. In DFT's layers those groups do crowd each other. The assumption stands in for a real layer's defects and for reactions on top of it, so the groups' amounts can add up to more than a real face holds. One further run has a single group. Where a layer was calculated in two cells, and its lone fragment binds more strongly in the wider one than in the narrower, that gain is left out, as is any smaller repulsion."}, "checks_against_measurements": ["This model missed our pass mark against published processes (70% of each outcome right, and temperatures within 50 K, better than guessing their median and 75% in order). So did an earlier version, whose cases guided its changes. It ran at its own doses, on flat faces, and is fitted to no case, but wasn't built blind to any. Growth counted, self-limited or not, at any temperature that the paper tried, unless one foreign solid stayed favoured. The figures are rev-vdW-DF2's. Its new cases are too few for a pass. Of 6 processes that grew the metal, it grew it in 3, but all of those are just old cases with one more dose. In 6 that grew an oxide or a nitride, it grew no metal, but nothing else either. For 7 precursors, its temperatures of decomposition were a mean 219 K from the published ones (42% of the absolute temperature; +162 K with its sign), or 120 K (23%; +40 K) if their carbon can become graphite, against 85 K for guessing their median. Many of the published ones are only upper bounds, and one is disputed. On the old cases, which are no test of the changes, it grew the metal in 19 of the 24 that did (RPBE in 4, and rev-vdW-DF2 in 2 if every adsorbate crowds every other), and wrongly in 3 of the 11 that didn't. It was off by 78 K (16%; +58 K) in 18 lowest reported temperatures of growth, against 47 K for guessing, and by 267 K (50%; +255 K) in 8 of decomposition, or 126 K (24%; +37 K) with graphite, against 86 K. Temperatures outside 50 to 650 °C count as those ends, and without graphite 9 of the 15 precursors didn't decompose below 650 °C. Most of the processes that grew the metal burn the ligands of Ru, Rh or Ir, and none confirms the model's growth from a chloride, or of a silicide or an aluminide.", "Against the tabulated enthalpies of 26 whole reactions of 12 precursors (halides, carbonyls and RuO₄), for each molecule of precursor, the mean absolute error was 1.57 eV (47% of the mean size) in rev-vdW-DF2, 1.59 (47%) in r²SCAN+rVV10, 1.94 (57%) in optB88-vdW and 1.76 (52%) in RPBE. Every one was too far uphill in every method, so the methods' spread doesn't show this error. VASP repeated three of them in all but RPBE, and was a further 0.05 to 0.36 eV uphill (2% to 13% of the error). In rev-vdW-DF2, 93 differences between them of over 0.3 eV (5.1 on average) were 15% off, and 95% had the right sign. So rev-vdW-DF2 missed our pass mark (0.5 eV and 15%). For 3 that burn two precursors' ligands, the mean absolute error was 5.53 eV (8.9% of the mean size) in rev-vdW-DF2, 4.46 (7.1%) in r²SCAN+rVV10, 5.67 (9.1%) in optB88-vdW and 4.88 (7.8%) in RPBE. So rev-vdW-DF2 missed our pass mark (the same).", "Against 15 barriers of small molecules on Ru, Rh, Ir and NiAl, derived from measurements (three are those of functionals that match molecular beams, one of them RPBE), the mean absolute error was 0.41 eV (46% of the mean size) in rev-vdW-DF2, 0.50 (55%) in r²SCAN+rVV10, 0.35 (39%) in optB88-vdW and 0.16 (18%) in RPBE. On average rev-vdW-DF2 put the 7 from the gas 0.56 eV (77%) too low, the 5 splittings on the surface 0.29 eV (31%) too low and the 3 recombinations 0.28 eV (22%) too high. In rev-vdW-DF2, 29 differences between them of over 0.2 eV (0.87 on average) were 58% off, and 86% had the right sign. So rev-vdW-DF2 missed our pass mark (0.2 eV and 25%, with differences under 50% off and 85% right in sign). RPBE met it. Trends between faces are barely tested. No measured case had a halogen, a precursor or a large ligand, or was on Mo or a silicide.", "Against 9 binding energies of H, O and small molecules on Ru, Rh and Ir, derived from measurements, the mean absolute error was 0.33 eV (29% of the mean size) in rev-vdW-DF2, 0.49 (43%) in r²SCAN+rVV10, 0.33 (29%) in optB88-vdW and 0.29 (25%) in RPBE. In rev-vdW-DF2, all of them were too strong. RPBE's error is mostly that of NH₃ and two alkanes, which it binds too weakly or not at all. In rev-vdW-DF2, 7 differences between them of over 0.2 eV (0.61 on average) were 25% off, and 100% had the right sign. So rev-vdW-DF2 missed our pass mark (0.2 eV and 25%, with differences under 50% off and 85% right in sign). Trends between faces are barely tested. No measured case had a halogen, a precursor or a large ligand, or was on Mo or a compound."], "this_network": {"fragments": 98, "steps": {"with a saddle": 154, "with no saddle on their lowest proposed path": 3, "with an estimated top": 5, "dropped, since a fragment of theirs falls apart by itself": 1}, "layers": 11}, "how_steps_are_given": "Each functional's list is the reaction energy and the barrier (electronic, in eV), and log10 of the rate constant per second at 200, 300 and 400 °C. All are for the bare face, and count from reactants that lie apart, so crowding changes them. A rate is the constant times each reactant's coverage, and a landing's is for one site at its dose's pressure. The bonds and the prefactor are rev-vdW-DF2's, and the prefactor goes with the electronic barrier at 300 °C. The lists of fastest steps rank only scissions, chosen transfers and desorption, and not additions or most other reverse steps, which may be faster.", "cycle": {"simulation": "rev-vdW-DF2's at 75 °C", "outcome": "self-limited growth", "its last cycle's balance for each Ru atom, to two figures, without traces but with side reactions, which an endless supply of gas can make huge": "Ru(chd)(CO)3(g) + 3.9e+06 O3(g) → Ru(s) + 0.085 chd(g) + 0.92 C6H6(g) + 3 CO2(g) + 0.92 H2(g) + 5.8e+06 O2(g)", "doubt": "For its gases to leave at 75 °C, the model's crowding has to weaken their binding: C6H6's by at least 1.2 eV. On a real face they may stay, or react in another way.", "route": "One closed route along that cycle's net flows, for one unit of Ru. Others run beside it, so its net reaction needn't be the balance.", "net": {"reaction": "Ru(chd)(CO)3(g) + 3 O3(g) → Ru(s) + C6H6(g) + 3 CO2(g) + H2(g) + 3 O2(g)", "electronic energy, and free energy at 200, 300 and 400 °C with each gas at 1 bar, in eV": {"rev-vdW-DF2": [-10.91, -13.47, -13.97, -14.47], "r²SCAN+rVV10": [-12.21, -14.77, -15.27, -15.76], "optB88-vdW": [-11.05, -13.61, -14.11, -14.6], "RPBE": [-11.46, -14.02, -14.52, -15.01]}, "agreement": "The functionals agree on the sign at 300 °C, where they differ by up to 1.30 eV, or 9% of its mean size.", "by_other_methods": {"about": "Enthalpy at 298 K, partly from measurement. The gases and the solid's free atoms are in each method, in Gaussians, with rev-vdW-DF2's vibrations. The atoms condense by their elements' measured enthalpies of sublimation (CRC Handbook, 2000), and a compound forms from its elements in rev-vdW-DF2. It has no spin–orbit coupling, whose lowering of a heavy atom would put deposition further downhill. No rate or simulation uses it. Against the tabulated enthalpies of 12 reductions of gaseous halides and oxides by H₂, the mean absolute error was 0.46 eV (20% of the mean size) in ωB97M-V, 0.55 (23%) in ωB97M(2) and 0.35 (15%) in CCSD(T). So ωB97M-V missed our pass mark (0.5 eV and 15%). On the 26 reactions by which the slabs' methods were checked, the mean absolute error was 0.72 eV (21% of the mean size) in ωB97M-V, 0.85 (25%) in ωB97M(2) and 0.32 (9.4%) in CCSD(T). On the 3 that burn ligands, the mean absolute error was 1.68 eV (2.7% of the mean size) in ωB97M-V, 1.68 (2.7%) in ωB97M(2) and 0.32 (2.1%) in CCSD(T) (on the 1 that gave a value). No scored case had Rh or Ir.", "enthalpy_at_25_°C_eV": {"CCSD(T)": -11.74, "ωB97M-V": -13.32, "ωB97M(2)": -12.27}}}, "doses": [{"dose": "Ru(chd)(CO)3", "sum": "Ru(chd)(CO)3(g) → Ru(s) + C6H6(g) + H2(g) + 3 CO*", "steps": [{"step": "Ru(chd)(CO)3(g) → Ru(chd)(CO)3*", "rev-vdW-DF2": [-3.74, 0.0, 3.7, 3.7, 3.6], "r²SCAN+rVV10": [-4.39, 0.0, 3.7, 3.7, 3.6], "optB88-vdW": [-3.45, 0.0, 3.7, 3.7, 3.6], "RPBE": [0.0, 3.7, 3.7, 3.6]}, {"step": "Ru(chd)(CO)3* → Ru(cyclo[CH2CHCHCHCHCH])(CO)3* + H*", "rev-vdW-DF2": [-0.33, 0.54, 10.2, 10.9, 11.4], "r²SCAN+rVV10": [-0.39, 0.52, 10.5, 11.1, 11.6], "optB88-vdW": [-0.27, 0.59, 9.7, 10.5, 11.0], "RPBE": [0.07, 0.92, 6.2, 7.6, 8.6], "bonds_at_the_saddle": "C–H 1.42 Å", "log10_prefactor": 15.7}, {"step": "Ru(cyclo[CH2CHCHCHCHCH])(CO)3* → Ru(CO)3* + cyclo[CH2CHCHCHCHCH]*", "rev-vdW-DF2": [-1.02, 0.12, 12.1, 12.3, 12.5], "r²SCAN+rVV10": [-1.06, 0.16, 11.7, 12.0, 12.2], "optB88-vdW": [-1.04, 0.0, 13.0, 13.1, 13.1], "RPBE": [-1.02, 0.01, 13.0, 13.1, 13.1], "bonds_at_the_saddle": "Ru–C 2.49 Å", "log10_prefactor": 13.4}, {"step": "cyclo[CH2CHCHCHCHCH]* → C6H6* + H*", "rev-vdW-DF2": [-0.62, 0.47, 9.4, 10.1, 10.6], "r²SCAN+rVV10": [-0.7, 0.51, 9.0, 9.8, 10.3], "optB88-vdW": [-0.53, 0.53, 8.7, 9.5, 10.1], "RPBE": [-0.48, 0.55, 8.5, 9.4, 10.0], "bonds_at_the_saddle": "C–H 1.60 Å", "log10_prefactor": 14.2}, {"step": "C6H6* → C6H6(g)", "rev-vdW-DF2": [2.45, 2.45, -9.6, -5.1, -1.9], "r²SCAN+rVV10": [2.83, 2.83, -13.7, -8.5, -4.8], "optB88-vdW": [2.2, 2.2, -7.0, -2.9, -0.1], "RPBE": [0.64, 0.64, 9.6, 10.8, 11.6], "log10_prefactor": 16.4}, {"step": "Ru(CO)3* → Ru(CO)2* + CO*", "note": "Its top isn't a converged saddle, but is held where a learned potential's was.", "rev-vdW-DF2": [-0.11, 0.21, 11.0, 11.3, 11.6], "r²SCAN+rVV10": [-0.18, 0.24, 10.7, 11.1, 11.4], "optB88-vdW": [-0.08, 0.23, 10.8, 11.2, 11.5], "RPBE": [-0.05, 0.26, 10.4, 10.9, 11.2], "log10_prefactor": 13.2}, {"step": "Ru(CO)2* → Ru(CO)* + CO*", "rev-vdW-DF2": [0.18, 0.41, 9.1, 9.9, 10.5], "r²SCAN+rVV10": [0.25, 0.51, 8.0, 9.0, 9.7], "optB88-vdW": [0.07, 0.33, 10.0, 10.6, 11.1], "RPBE": [-0.23, 0.13, 12.1, 12.4, 12.6], "bonds_at_the_saddle": "Ru–O 3.27 Å", "log10_prefactor": 13.5}, {"step": "Ru(CO)* → Ru* + CO*", "rev-vdW-DF2": [-0.19, 0.27, 10.0, 10.5, 10.9], "r²SCAN+rVV10": [-0.21, 0.27, 9.9, 10.5, 10.8], "optB88-vdW": [-0.22, 0.26, 10.1, 10.5, 10.9], "RPBE": [-0.22, 0.31, 9.6, 10.2, 10.6], "bonds_at_the_saddle": "Ru–C 2.84 Å", "log10_prefactor": 12.9}, {"step": "2 H* → H2*, with no saddle by assumption", "note": "Many starts of H2* fell apart as they relaxed on the learned potential PET-MAD, so the simulation lets it split and rejoin with no saddle, beside any path that has one. DFT didn't test that.", "reaction_energy_eV": {"rev-vdW-DF2": 0.71, "r²SCAN+rVV10": 0.77, "optB88-vdW": 0.67, "RPBE": 0.66}}, {"step": "H2* → H2(g)", "rev-vdW-DF2": [0.52, 0.52, 9.1, 9.9, 10.5], "r²SCAN+rVV10": [0.69, 0.69, 7.3, 8.5, 9.3], "optB88-vdW": [0.44, 0.44, 9.9, 10.6, 11.1], "RPBE": [0.28, 0.28, 11.6, 12.0, 12.3], "log10_prefactor": 14.5}, {"step": "Ru* → Ru(s)", "reaction_energy_eV": {"rev-vdW-DF2": -1.34, "r²SCAN+rVV10": -1.37, "optB88-vdW": -1.26, "RPBE": -1.24}}]}, {"dose": "O3", "sum": "3 O3(g) + 3 CO* → 3 CO2(g) + 3 O2(g)", "steps": [{"step": "O3(g) → O2* + O*", "times": "3", "note": "No minimum was found for O3*, whose pieces stand for it.", "rev-vdW-DF2": [-5.37, 0.0, 5.1, 5.0, 5.0], "r²SCAN+rVV10": [-5.83, 0.0, 5.1, 5.0, 5.0], "optB88-vdW": [-5.46, 0.0, 5.1, 5.0, 5.0], "RPBE": [-4.38, 0.0, 5.1, 5.0, 5.0]}, {"step": "CO* + O* → CO2*", "times": "3", "rev-vdW-DF2": [1.39, 1.67, -4.9, -1.8, 0.4], "r²SCAN+rVV10": [1.45, 1.85, -6.7, -0.9], "optB88-vdW": [1.46, 1.68, -5.0, -1.9, 0.3], "RPBE": [1.5, 1.68, -4.9, -1.8, 0.3], "bonds_at_the_saddle": "O–C 1.69 Å", "log10_prefactor": 12.9}, {"step": "CO2* → CO2(g)", "times": "3", "rev-vdW-DF2": [0.5, 0.5, 10.9, 11.8, 12.4], "r²SCAN+rVV10": [0.74, 0.74, 8.3, 9.7, 10.6], "optB88-vdW": [0.45, 0.45, 11.4, 12.2, 12.8], "RPBE": [-0.37, 0.0, 13.0, 13.1, 13.1], "log10_prefactor": 16.2}, {"step": "O2* → O2(g)", "times": "3", "rev-vdW-DF2": [1.0, 1.0, 5.8, 7.5, 8.7], "r²SCAN+rVV10": [0.82, 0.82, 7.7, 9.1, 10.1], "optB88-vdW": [1.02, 1.02, 5.5, 7.3, 8.5], "RPBE": [0.36, 0.36, 12.6, 13.1, 13.1], "log10_prefactor": 16.3}]}]}, "competing_reactions": {"fastest_steps_of_each_reactant_and_ligand": {"Ru(chd)(CO)3*": [{"step": "Ru(chd)(CO)3* → Ru(chd)(CO)2* + CO*", "rev-vdW-DF2": [-0.52, 0.2, 11.0, 11.4, 11.7], "r²SCAN+rVV10": [-0.49, 0.23, 10.7, 11.2, 11.5], "optB88-vdW": [-0.64, 0.11, 12.0, 12.2, 12.4], "RPBE": [-0.77, 0.14, 11.6, 11.9, 12.1], "bonds_at_the_saddle": "Ru–C 2.72 Å", "log10_prefactor": 13.2}, {"step": "Ru(chd)(CO)3* → Ru(cyclo[CH2CHCHCHCHCH])(CO)3* + H*", "values": "as above"}, {"step": "Ru(chd)(CO)3* + O* → Ru(chd)(CO)2* + CO2*", "note": "Its top isn't a converged saddle, but is held where a learned potential's was.", "rev-vdW-DF2": [0.87, 1.57], "r²SCAN+rVV10": [0.96, 1.76, -3.7, -0.5, 1.8], "optB88-vdW": [0.82, 1.44, -0.3, 2.4, 4.3], "RPBE": [0.73, 1.53, 1.6, 3.6], "log10_prefactor": 15.0}, {"step": "Ru(chd)(CO)3* → Ru(chd)(CO)3(g)", "rev-vdW-DF2": [3.74, 3.74, -19.1, -12.2, -7.3], "r²SCAN+rVV10": [4.39, 4.39, -26.0, -17.9, -12.2], "optB88-vdW": [3.45, 3.45, -16.0, -9.6, -5.2], "RPBE": [8.0, 10.2, 11.7], "log10_prefactor": 20.7}], "chd*": [{"step": "chd* → cyclo[CH2CHCHCHCHCH]* + H*", "rev-vdW-DF2": [-0.78, 0.02, 13.0, 13.1, 13.1], "r²SCAN+rVV10": [-0.83, 0.02, 13.0, 13.1, 13.1], "optB88-vdW": [-0.72, 0.09, 13.0, 13.1, 13.1], "RPBE": [-0.64, 0.1, 12.9, 12.9, 13.0], "bonds_at_the_saddle": "C–H 1.39 Å", "log10_prefactor": 13.2}, {"step": "chd* → chd(g)", "rev-vdW-DF2": [2.48, 2.48, -8.4, -3.8, -0.6], "r²SCAN+rVV10": [2.89, 2.89, -12.8, -7.4, -3.7], "optB88-vdW": [2.29, 2.29, -6.4, -2.1, 0.8], "RPBE": [0.72, 0.72, 10.3, 11.7, 12.6], "log10_prefactor": 18.0}], "CO*": [{"step": "CO* → CO(g)", "rev-vdW-DF2": [2.03, 2.03, -5.3, 0.8], "r²SCAN+rVV10": [2.22, 2.22, -7.3, -3.4, -0.6], "optB88-vdW": [1.99, 1.99, -4.8, -1.3, 1.1], "RPBE": [1.65, 1.65, 3.7], "log10_prefactor": 16.2}, {"step": "CO* → C* + O*", "rev-vdW-DF2": [-0.25, 2.03, -8.7, -5.1, -2.5], "r²SCAN+rVV10": [-0.44, 2.07, -9.1, -5.4, -2.8], "optB88-vdW": [-0.18, 2.13, -9.8, -5.9, -3.2], "RPBE": [0.21, 2.42, -12.9, -8.5, -5.4], "bonds_at_the_saddle": "C–O 1.77 Å", "log10_prefactor": 12.8}]}, "the_precursor_alone": {"about": "One dose and purge of the precursor on the clean face at 400 °C, in rev-vdW-DF2's simulation.", "gases_given_off_less_taken_up_per_nm2": {"CO(g)": 370000, "H2(g)": 120000, "Ru(chd)(CO)3(g)": -120000, "C6H6(g)": 120000, "chd(g)": 2.4}, "left_on_each_nm2": {"CCHC*": 0.75, "C2*": 0.13}, "one_of_its_routes": "Ru(chd)(CO)3(g) → Ru(s) + C6H6(g) + 3 CO(g) + H2(g)", "steps": [{"step": "Ru(chd)(CO)3(g) → Ru(chd)(CO)3*", "values": "as above"}, {"step": "Ru(chd)(CO)3* → Ru(cyclo[CH2CHCHCHCHCH])(CO)3* + H*", "values": "as above"}, {"step": "Ru(cyclo[CH2CHCHCHCHCH])(CO)3* → Ru(CO)3* + cyclo[CH2CHCHCHCHCH]*", "values": "as above"}, {"step": "cyclo[CH2CHCHCHCHCH]* → C6H6* + H*", "values": "as above"}, {"step": "C6H6* → C6H6(g)", "values": "as above"}, {"step": "Ru(CO)3* → Ru(CO)2* + CO*", "values": "as above"}, {"step": "Ru(CO)2* → Ru(CO)* + CO*", "values": "as above"}, {"step": "Ru(CO)* → Ru* + CO*", "values": "as above"}, {"step": "CO* → CO(g)", "times": "3", "values": "as above"}, {"step": "2 H* → H2*", "rev-vdW-DF2": [0.71, 0.75, 5.9, 7.5, 8.5], "r²SCAN+rVV10": [0.77, 0.79, 5.4, 7.0, 8.2], "optB88-vdW": [0.67, 0.72, 6.4, 7.9, 8.9], "RPBE": [0.66, 0.7, 6.5, 7.9, 9.0], "bonds_at_the_saddle": "H–H 1.18 Å", "log10_prefactor": 14.1}, {"step": "H2* → H2(g)", "values": "as above"}, {"step": "Ru* → Ru(s)", "values": "as above"}]}, "by_thermodynamics": {"about": "Each reactant's most favourable overall reaction by itself or with the film, whatever its rate, among the calculated solids and this network's gases, by rev-vdW-DF2's free energy at 300 °C.", "Ru(chd)(CO)3": {"reaction": "Ru(chd)(CO)3(g) → Ru(s) + 11/2 C(s) + 3/2 CO2(g) + 2 CH4(g)", "electronic energy, and free energy at 200, 300 and 400 °C with each gas at 1 bar, in eV": {"rev-vdW-DF2": [-3.62, -4.99, -5.26, -5.51], "r²SCAN+rVV10": [-3.72, -5.1, -5.36, -5.61], "optB88-vdW": [-3.59, -4.96, -5.23, -5.48], "RPBE": [-2.92, -4.29, -4.55, -4.81]}, "agreement": "The functionals agree on the sign at 300 °C, where they differ by up to 0.81 eV, or 16% of its mean size."}, "O3": {"reaction": "3/2 Ru(s) + O3(g) → 3/2 RuO2(s)", "electronic energy, and free energy at 200, 300 and 400 °C with each gas at 1 bar, in eV": {"rev-vdW-DF2": [-6.59, -5.51, -5.3, -5.09], "r²SCAN+rVV10": [-7.4, -6.32, -6.11, -5.9], "optB88-vdW": [-7.05, -5.96, -5.75, -5.54], "RPBE": [-5.23, -4.15, -3.94, -3.73]}, "agreement": "The functionals agree on the sign at 300 °C, where they differ by up to 2.17 eV, or 41% of its mean size."}}, "decomposition_in_the_gas": {"method": "Single points in Gaussian bases in our DFT code, on PBE0-D3(BJ) structures, for the single steps that a search with the learned potential OrbMol-v2 found likeliest. Saddles have transition-state theory's rates, and bonds that break without one a ceiling, from rejoining at every collision. The rates are for 10 Pa of the vapour in 100 Pa of N2, and are forward ones alone, so less is lost where the products rejoin. Surfaces, chains and routes of several steps aren't counted, and can be far faster. Against 5 measured rates of silanes' and aluminium alkyls' eliminations at high pressure, the rates were off by a mean factor of 18.1 in ωB97M-V, 19.8 in PBE0-D3(BJ) and 86.0 in r²SCAN-D4. As free-energy barriers, in ωB97M-V, 8 differences between them of over 0.2 eV (0.68 on average) were 29% off, and 100% had the right sign. So ωB97M-V missed our pass mark (tenfold, with differences under 50% off and 85% right in sign). No transition metal's rate was checked, nor the slowing at low pressure. These rates aren't in the simulation.", "Ru(chd)(CO)3": {"fastest_at_400_°C": "Ru(chd)(CO)3 → Ru(chd)(CO)2 + CO", "doubts": ["A cyclic diene can pass its hydrogens to the metal and on to another ligand, or lose them as H2, in several steps, which the total lacks."], "log10 of a ceiling on the calculated channels' forward rate per second at 200, 300 and 400 °C": {"ωB97M-V": [0.9, 4.0, 5.7], "PBE0-D3(BJ)": [-1.1, 2.3, 4.6], "r²SCAN-D4": [-1.6, 1.9, 4.3], "ωB97M(2)": [-0.6, 2.7, 4.9], "CCSD(T)": [0.6, 3.7, 5.6]}}, "O3": {"fastest_at_400_°C": "O3 → O2 + O", "log10 of a ceiling on the calculated channels' forward rate per second at 200, 300 and 400 °C": {"ωB97M-V": [0.5, 1.8, 2.7], "PBE0-D3(BJ)": [0.5, 1.8, 2.7], "r²SCAN-D4": [-1.4, 0.2, 1.4], "ωB97M(2)": [0.3, 1.6, 2.5], "CCSD(T)": [-1.6, 0.1, 1.3]}}}}, "simulated_growth": {"about": "Simulated every 25 °C. Growth is the metal's atoms a nm² in the last cycle, and counts from 0.15. It's unlimited, as in chemical vapour deposition, if it's over 30 or if a dose of the precursor by itself still deposits over a quarter as much after 200 to 1,900 s of it, on the shared steps, which lack any traps or routes that this cycle's add. That deposit may then still be changing, by tenfold or more. What one reactant deposits otherwise is named at about that share, and etching is a net loss of the metal. Such rates assume an endless supply of gas. Self-limited growth needn't be saturated, since the cycle may clear the residues that stop a reactant by itself. A window is where growth is self-limited, the metal's share of the deposit is within 9 at.% of the film's, the precursor doesn't go on depositing with its residues, and no foreign solid is named. One is named only if it's favoured at the end of every dose (in unlimited growth, of the precursor's), among the elements and the incomplete set of compounds, nearly all binary, that were calculated. The face also has to hold over one atom a nm² of each of its foreign elements, even if only in whole ligands, so a solid may be favoured within a window too. Of several, the one that gains most for each of its atoms is named, though another may be more stable. All four functionals put every checked deposition from a halide, a carbonyl or RuO4 too far uphill, by about half of its enthalpy's mean size, so a lack of growth, or etching, may be false even where they agree.", "doubt": "The precursor's carbon has no sink in the model's main runs, so any that stays shuts the face, and limits the growth by assumption. A lack of deposition by the precursor alone, or a window's upper end, is therefore no sign that it's stable. In the other limit, if its carbon can also become graphite with no barrier, which may be too easy, the precursor alone first goes on depositing at 100 °C in rev-vdW-DF2. Only bare C atoms and chains become graphite, so any other fragments can jam the face, and delay that by over 100 K. Whether rev-vdW-DF2 has a window rests on which adsorbates are assumed to crowd each other.", "rev-vdW-DF2": {"°C": [100, 200, 250, 300, 350, 400], "Ru in a cycle": [6.6, 49, 960, 11000, 75000, 130000, 120000], "Ru from the precursor alone, with no sink for its carbon": [0.81, 42, 960, 100000], "Ru from the precursor alone, if its residues can form solids, and its carbon graphite, with no barrier": [0.81, 42, 960, 11000, 76000, 130000, 120000], "C left in broken ligands by its first dose": [0, 0, 0, 0.075, 0.91, 4.7, 11]}, "r²SCAN+rVV10": {"outcomes": {"50 to 100 °C": "self-limited growth, with solid RuO2 favoured", "125 °C": "self-limited growth", "150 to 575 °C": "unlimited growth, with solid C favoured", "600 to 650 °C": "unlimited growth, with solid C favoured; the precursor by itself deposits more if its residues can form RuC (which is unstable to its elements at 300 °C, and so stands for an impure film)"}, "°C": [100, 200, 250, 300, 350, 400], "Ru in a cycle": [4.0, 11, 200, 2800, 25000, 120000, 120000], "Ru from the precursor alone, with no sink for its carbon": [0.19, 6.9, 190, 2700, 5500, 12000, 57000], "Ru from the precursor alone, if its residues can form solids, and its carbon graphite, with no barrier": [0.19, 6.9, 190, 2800, 25000, 120000, 120000], "still_changing_in_the_last_cycle": "75 °C", "C left in broken ligands by its first dose": [0, 0, 0, 0.014, 0.17, 1.1, 3.9]}, "optB88-vdW": {"outcomes": {"50 °C": "self-limited growth, with solid RuO2 favoured", "75 °C": "self-limited growth", "100 to 150 °C": "unlimited growth", "175 to 550 °C": "unlimited growth, with solid C favoured", "575 to 600 °C": "unlimited growth, with solid C favoured; the precursor by itself deposits more if its residues can form RuC (which is unstable to its elements at 300 °C, and so stands for an impure film)", "625 to 650 °C": "unlimited growth, with solid C favoured"}, "°C": [100, 200, 250, 300, 350, 400], "Ru in a cycle": [8.2, 110, 1900, 19000, 91000, 130000, 120000], "Ru from the precursor alone, with no sink for its carbon": [2.4, 100, 1900, 18000], "Ru from the precursor alone, if its residues can form solids, and its carbon graphite, with no barrier": [2.4, 100, 1900, 19000, 89000, 130000, 120000], "C left in broken ligands by its first dose": [0, 0, 0, 6.3]}, "RPBE": {"°C": [100, 200, 250, 300, 350, 400], "Ru in a cycle": [0, 0, 900, 2900, 7800, 16000], "Ru from the precursor alone, with no sink for its carbon": [900, 2700, 450, 110], "Ru from the precursor alone, if its residues can form solids, and its carbon graphite, with no barrier": [900, 2900, 7600, 12000], "C left in broken ligands by its first dose": [0, 0, 0, 0, 0.017, 0.49], "at_150_°C_where_the_cycles_give_no_growth": {"most_limiting_step": "Ru(cyclo[CH2CHCHCHCHCH])* → Ru* + cyclo[CH2CHCHCHCHCH]*, in the dose and purge of Ru(chd)(CO)3. Its barrier on the bare face is 0.95 eV. Made ten times faster both ways, it raises the growth a few cycles later from 1.6e-06 to 6.8e-06, the most of 3 tried that pile up no residue. Over the last 20 of 200 more cycles the mean growth is 6.6e-06 with that haste, and 1.6e-06 without. It makes a bare adatom, which real growth may not need."}}, "rev-vdW-DF2, if every adsorbate crowds every other": {"50 to 375 °C": "no growth of Ru, with solid RuO2 favoured", "400 to 525 °C": "unlimited growth, with solid C favoured", "550 °C": "etching", "575 to 600 °C": "etching; the precursor by itself deposits more if its residues can form RuC (which is unstable to its elements at 300 °C, and so stands for an impure film)", "625 to 650 °C": "etching"}}, "one_simulated_cycle": {"about": "Cycle 27 of rev-vdW-DF2's simulation at 75 °C, on each nm². Only the largest amounts are given.", "doses": [{"dose": "Ru(chd)(CO)3", "gases_given_off_less_taken_up": {"Ru(chd)(CO)3(g)": -5.3, "C6H6(g)": 4.8, "CO2(g)": 4.4, "H2(g)": 4.2, "chd(g)": 0.45, "CO(g)": 0.071}, "left_after_its_purge": {"O*": 12, "CO*": 11, "H*": 5.1}}, {"dose": "O3", "gases_given_off_less_taken_up": {"O2(g)": 31000000, "O3(g)": -20000000, "CO2(g)": 11, "H2(g)": 0.58}, "left_after_its_purge": {"O*": 16, "H*": 3.9}}]}, "simulated_window_up_to_400_°C": {"rev-vdW-DF2": "50 to 100 °C", "r²SCAN+rVV10": "125 °C", "optB88-vdW": "75 °C", "RPBE": "none", "agreement": "The functionals disagree on whether there is one.", "rev-vdW-DF2, if every adsorbate crowds every other": "none", "what the precursor's own deposition leaves of each window if its carbon can also become graphite with no barrier": {"rev-vdW-DF2": "50 to 100 °C", "r²SCAN+rVV10": "125 °C", "optB88-vdW": "75 °C"}, "caveat": "Within rev-vdW-DF2's window, a long dose of the precursor by itself favours solid C. It might go on decomposing on that solid, which the model can't show, so a real window may end far lower.", "solids_within_a_cycle": "At 75 °C rev-vdW-DF2 favours solid RuO2 after O3, by 0.95 eV an atom. The model keeps such atoms on top, for another dose to remove, so a real film may be less pure, or that solid.", "self-limited growth, without the window's other conditions": {"rev-vdW-DF2": "50 to 100 °C", "r²SCAN+rVV10": "50 to 125 °C", "optB88-vdW": "50 to 75 °C", "RPBE": "none"}}}